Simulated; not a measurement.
{"formula": "CaZn(CO3)2", "space_group": "R-3", "property": "point defect", "of": {"defect": "F on O's site"}, "method": {"name": "r²SCAN supercell at one k-point, searched from several starting structures in PBEsol, relaxed in VASP, given its energies by single points in our DFT code, corrected for its size, and set against HSE06's band edges", "program": "VASP 6.6.1 for the supercells' structures, with our DFT code for their energies, our DFT code for the band edges and the permittivity, and pydefect 0.10.1 for the correction", "known_error": "Twenty donors' levels were 0.15 eV from measured ones on average, but the seven deeper than 0.1 eV were 0.4 off and the worst 1.4; formation energies were 0.5 eV off for Schottky and Frenkel pairs, nearly all in halides, and a like calculation of neutral oxygen vacancies was 0.8 eV off. All those tests but the oxygen vacancies' had VASP's energies for the supercells, and not our DFT code's. The cells weren't relaxed again in our DFT code, which would usually change the energies only slightly. A capture's relaxation and emission peak are more sensitive to that."}, "notes": ["Charges from +1 to −1 were calculated, in a supercell of 80 atoms whose images lie 9.6 Å apart. There, at one mean-value k-point, away from Γ, VASP relaxed eleven defect structures with PBEsol, and then, with r²SCAN, the best at each charge that the defect held. A relaxation stops, often at its first step in the second functional, once it is predicted to gain under 4 meV more in the first or 8 meV in the second, and that gain is counted. One that runs out of steps may have up to 50 meV left. The size correction (after Kumagai and Oba) uses a static permittivity of 8.0 to 9.9 by axis.", "The remaining notes are on the crystal's structure and ground state.", "The gap in r²SCAN is typically 20 to 30% too narrow, by our tests."], "caution": "Some of these results are doubtful; see the notes after them.", "structure": {"cell": {"a": 4.812, "c": 16.017}, "sites": [["Ca", "3a", 0, 0, 0], ["Zn", "3b", 0, 0, 0.5], ["C", "6c", 0, 0, 0.2423], ["O", "18f", 0.0275, 0.2799, 0.2436]], "relaxed_in": "r²SCAN", "starting_structure": "a calculated one from the Materials Project"}, "values": {"host_band_gap_eV": 6.18, "stable_charges": [1, 0, -1], "transition_levels": [{"charges": "+1/0", "above_valence_band_eV": 3.86, "below_conduction_band_eV": 2.32}, {"charges": "0/-1", "above_valence_band_eV": 3.91, "below_conduction_band_eV": 2.27}], "formation_energy_with_fermi_level_at_valence_band_top_eV": {"+1": -1.06, "0": 2.81, "-1": 6.72}, "formation_energy_with_fermi_level_in_mid_gap_eV": 2.03, "growth_for_these_energies": {"favours_the_defect": "most", "chemical_potentials_from_elements_at_0_K_eV": {"F": -3.35, "O": -2.05}, "in_equilibrium_with": ["elemental C", "solid CaCO₃ from the Materials Project", "solid CO₂ from the Materials Project", "solid CaF₂ from the Materials Project"]}, "unpaired_electrons": {"+1": 0, "0": 1, "-1": 0}, "capture_of_a_carrier": {"charge_before": 0, "captures": "hole", "zero_phonon_line_eV": 3.86, "relaxation_energy_eV": null, "mean_phonon_energy_meV": null, "huang_rhys_factor": null, "classical_barrier_to_nonradiative_capture_eV": null, "emission_peak_if_radiative_eV": null, "emission_width_at_300_K_eV": null}}, "ground_state": {"method": "r²SCAN", "program": "our DFT code", "energy_above_hull_meV_per_atom": 1, "magnetic_order": "none"}, "notes_on_the_results": {"notes": ["Aligned by the mean electrostatic potential, HSE06's valence-band top lies 0.94 eV below r²SCAN's, and its conduction-band bottom 0.48 eV above r²SCAN's, whose gap is 4.75 eV with the supercell's settings. Unless it is said below, a deep level stays put while those edges move, so its depth changes by that edge's shift.", "The formation energies and levels are from single points in our DFT code with r²SCAN, at the same k-point, on the structures that VASP relaxed: the perfect cell's and the defect's at charges of +1, 0 and −1. The elements' energies are our DFT code's too, as the chemical potentials are. The structures, the spins, the orbitals that decide which states count and the relaxation that follows a capture are VASP's. So are r²SCAN's own gap and band edges above, and the energy by which the perfect crystal traps a carrier, which therefore compares only roughly with the energies here.", "At a charge of +1, it has 1 C at 1.43 Å, where O had 1 C at 1.29 Å. At a charge of 0, with one unpaired electron and 58% of the atoms' spin on one C, it has 1 Zn at 2.02 Å, 1 C at 2.13 Å and 1 Ca at 2.21 Å, where O had 1 C at 1.29 Å, 1 Zn at 2.10 Å and 1 Ca at 2.36 Å, and lies 0.5 Å off the site. At a charge of −1, it has 1 Zn at 2.12 Å, 2 Ca at 2.23 to 2.43 Å, 2 C at 2.29 to 2.38 Å and 1 O at 2.47 Å, where O had 1 C at 1.29 Å, 1 Zn at 2.10 Å and 1 Ca at 2.36 Å, and lies 1.2 Å off the site.", "At a charge of 0 the defect can capture a hole from the valence-band top, which frees 3.86 eV. The energy that the atoms then give to phonons is uncertain, since before they move the captured carrier may lie partly in a band, so it isn't given, and nor is what follows from it. Any error in HSE06's gap passes into these energies. The hole is taken from its band's edge, though by this method it first traps itself in this crystal, by 0.79 eV, which would lower the zero-phonon line by as much.", "F₂ and O₂ are taken as no richer than at 1000 K and 1 bar, and all else is at 0 K. With the Fermi level less than 1.06 eV above the valence-band top its energy is below zero, so it would form until it had pushed the Fermi level back.", "The charge 0 is stable by only 0.02 eV, which is within this method's error, so it may not be stable at all. Only the nearest neighbours are listed, so longer bonds may be left out. HSE06 often makes so wide a gap too narrow, by a few tenths of an eV or, in the widest, by over 2 eV, so levels may lie further from one edge or both than is given, and one just inside the true gap may be missed. The edges' error also passes into the formation energies of charged states, and of those with a shallow or localised carrier."]}, "run_times": {"this_property": ["Our DFT code, r²SCAN single point (10 atoms, 98 k-points): 5 s on 4 vCPUs (AMD EPYC).", "Our DFT code, HSE06 single point with band energies (10 atoms, 4×4×4 k-mesh, bands at 2 k-points): 18 s on 16 vCPUs (AMD EPYC).", "Our DFT code, r²SCAN single point with band energies (10 atoms, 196 k-points, bands at 4 k-points): 7 s on 4 vCPUs (AMD EPYC).", "Our DFT code, r²SCAN DFPT Γ-point phonons, permittivity and Born charges with their ground state (10 atoms, 98 k-points, further k-points of its own for the field's response): 14 s on 16 vCPUs (AMD EPYC).", "pydefect, finite-size charge corrections, 12 runs: 2 to 3 s each on 4 vCPUs (AMD EPYC), summing to 26 s.", "Our DFT code, r²SCAN single point, 4 runs (80 atoms, 1 k-point): from 14 s (charged cell) to 38 s (spin-polarised) on 4 vCPUs (Intel Xeon), summing to 85 s.", "Its runs, timed or not, include those on the perfect crystal, and any on an element, but not those behind its hull of competing phases."]}}